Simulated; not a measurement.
{"formula": "Ba6GaI5", "space_group": "C2/m", "property": "plasma frequency and Fermi velocity", "method": {"name": "r²SCAN+rVV10", "program": "The DFT code and BoltzTraP2 26.3.1", "known_error": "In our tests on 28 metals, its plasma frequencies missed the measured ones by 13% in the median and were mostly too high, most of all in the magnets Fe and FeSn, at 1.7 and 2.6 times the measured."}, "notes": ["BoltzTraP2 interpolated the bands from 366 irreducible k-points. The sums over the Fermi surface are at 300 K, without spin–orbit coupling. The plasma frequency is Drude's, unscreened. All electrons are taken to have one mean free path λ, which isn't calculated. Correlations that make electrons heavier are left out."], "values": {"plasma_frequency_eV": 2.55, "rms_fermi_velocity_1e5_m_per_s": 5.12, "resistivity_times_mean_free_path_1e-16_ohm_m2": 39.5, "lowest_plasma_frequency_eV": 2.3, "highest_plasma_frequency_eV": 2.72, "resistivity_times_mean_free_path_along_best_axis_1e-16_ohm_m2": 35.3, "resistivity_times_mean_free_path_along_worst_axis_1e-16_ohm_m2": 47.3}, "structure": {"cell": {"a": 8.673, "b": 14.761, "c": 8.478, "beta": 109.1}, "sites": [["Ba", "4i", 0.2258, 0, 0.7567], ["Ba", "8j", 0.2311, 0.1554, 0.2316], ["Ga", "2a", 0, 0, 0], ["I", "2d", 0, 0.5, 0.5], ["I", "4g", 0, 0.3369, 0], ["I", "4h", 0, 0.1793, 0.5]], "relaxed_in": "r²SCAN+rVV10", "starting_structure": "a calculated one from the Alexandria database"}, "ground_state": {"method": "r²SCAN+rVV10", "program": "dft", "energy_above_hull_meV_per_atom": 0, "magnetic_order": "none"}, "notes_on_the_results": {"notes": ["The plasma frequency is 2.72 eV along b, 2.61 at 16° from a and 2.30 at 16° from the normal to the ab plane, with a root mean square of 2.55. On their own k-mesh, these sums have 0.41 states per eV and atom at the Fermi level.", "The resistivity times λ is 35.3 × 10⁻¹⁶ Ω m² along b, 37.7 at 12° from a and 47.3 at 12° from the normal to the ab plane, with a harmonic mean of 39.5."]}, "run_times": {"this_property": ["r²SCAN+rVV10 single point with band energies, 5 runs (12 atoms, 96 k-points): from 30 s (bands at 52 k-points) to 90 s (bands at 320 k-points) on 16 vCPUs (Intel Xeon), summing to 4.6 min.", "BoltzTraP2, band interpolation and Boltzmann transport, 3 runs (12 atoms, 7 bands): from 3 s (52 irreducible k-points) to 4 s (140 irreducible k-points) on 4 vCPUs (AMD EPYC), summing to 10 s.", "Together these used 75 vCPU-minutes."]}}